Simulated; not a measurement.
{"formula": "La2BiCuS5", "space_group": "Pnma", "property": "Seebeck coefficient against doping and temperature", "of": {"carriers": "electrons"}, "method": {"name": "Boltzmann equation at a constant relaxation time, on r²SCAN's bands with spin–orbit coupling", "program": "The DFT code and BoltzTraP2 26.3.1", "known_error": "In our only tests with gaps over 1 eV in r²SCAN, on three oxides and TiCoSb, whose gaps reach 2.2 eV, it fell short of all 14 measured coefficients, typically by a third. Our checks add no k-points between the lines that a note describes, so a value can occasionally be off by several times what they show, above all where many bands cross near an edge, as in a supercell."}, "notes": ["Each mass is that of one parabolic band with as many electrons and the same conductivity or Seebeck coefficient. Those are of the electrons alone, and count the undoped crystal's own among them.", "The values without an axis are for grains of all orientations side by side.", "While one sign of carrier conducts, the coefficient depends on how the relaxation time changes with energy, and not on its length. The second set of values has scattering in proportion to the density of states, which in doped crystals missed measurements by more, nearly always falling short, and sometimes had the wrong sign.", "The highest power factor is sought among the dopings of 10¹⁷ to 10²¹ per cm³ that give the coefficient the carriers' own sign, and leave the Fermi level within 0.5 eV of the gap.", "Doping only moves the Fermi level in the static crystal's bands, which is crude at 10²¹ per cm³. Phonon drag and polarons are left out, and whether the crystal can be so doped or so heated isn't calculated.", "The remaining notes are on the crystal's structure and ground state.", "r²SCAN puts Cu's and Ag's filled d levels too high, so such a compound's gap is typically 0.6 to 1.1 eV too narrow, and can close."], "caution": "Some of these results are doubtful; see the notes after them.", "values": {"net_doping_per_cm3": [1e+18, 1e+19, 1e+20, 1e+21], "seebeck_coefficient_microvolt_per_K": {"300 K": [-601, -403, -207, -49], "600 K": [-665, -467, -269, -84], "900 K": [-617, -502, -305, -113]}, "seebeck_coefficient_with_scattering_by_density_of_states_microvolt_per_K": {"300 K": [-587, -390, -199, -35], "600 K": [-649, -451, -253, -65], "900 K": [-613, -481, -283, -86]}, "seebeck_coefficient_by_axis_microvolt_per_K": {"a": {"300 K": [-566, -367, -169, -46], "600 K": [-624, -426, -228, -63], "900 K": [-521, -464, -269, -89]}, "b": {"300 K": [-625, -427, -229, -55], "600 K": [-685, -487, -288, -94], "900 K": [-659, -519, -321, -123]}, "c": {"300 K": [-601, -403, -208, 12], "600 K": [-641, -442, -242, -23], "900 K": [-545, -461, -262, -54]}}, "conductivity_over_relaxation_time_1e18_per_ohm_m_s": {"300 K": [0.016, 0.16, 1.5, 14], "600 K": [0.015, 0.15, 1.4, 13], "900 K": [0.016, 0.14, 1.4, 12]}, "conductivity_over_relaxation_time_by_axis_1e18_per_ohm_m_s": {"a": {"300 K": [0.017, 0.16, 1.5, 6.9], "600 K": [0.011, 0.11, 1.0, 6.6], "900 K": [0.011, 0.088, 0.84, 5.9]}, "b": {"300 K": [0.025, 0.25, 2.6, 31], "600 K": [0.028, 0.28, 2.8, 30], "900 K": [0.033, 0.29, 2.9, 29]}, "c": {"300 K": [0.0053, 0.053, 0.51, 3.1], "600 K": [0.0045, 0.045, 0.44, 2.7], "900 K": [0.0044, 0.037, 0.35, 2.2]}}, "undoped_seebeck_coefficient_microvolt_per_K": {"600 K": -342, "900 K": -277}, "undoped_seebeck_coefficient_with_scattering_by_density_of_states_microvolt_per_K": {"600 K": -296, "900 K": -354}, "undoped_seebeck_coefficient_by_axis_microvolt_per_K": {"a": {"600 K": null, "900 K": null}, "b": {"600 K": -581, "900 K": -427}, "c": {"600 K": null, "900 K": null}}, "undoped_conductivity_over_relaxation_time_1e18_per_ohm_m_s": {"600 K": 0.00011, "900 K": 0.0072}, "undoped_conductivity_over_relaxation_time_by_axis_1e18_per_ohm_m_s": {"a": {"600 K": 0.0001, "900 K": 0.006}, "b": {"600 K": 0.00018, "900 K": 0.013}, "c": {"600 K": null, "900 K": null}}, "undoped_carriers_of_each_sign_per_cm3": {"600 K": 5000000000000000.0, "900 K": 3.6e+17}, "fermi_level_above_the_conduction_band_bottom_eV": {"300 K": [-0.12, -0.06, 0.0, 0.17], "600 K": [-0.29, -0.17, -0.04, 0.16], "900 K": [-0.47, -0.29, -0.11, 0.14]}, "conductivity_mass_in_electron_masses": {"300 K": [1.8, 1.8, 1.9, 2.0], "600 K": [1.9, 1.9, 2.0, 2.1], "900 K": [2.1, 2.1, 2.1, 2.3]}, "seebeck_mass_in_electron_masses": {"300 K": [2.3, 2.3, 2.2, 1.6], "600 K": [1.9, 1.9, 1.8, 1.5], "900 K": [1.7, 1.7, 1.6, 1.4]}, "highest_power_factor_over_relaxation_time_1e10_W_per_m_K2_s": {"300 K": 6.8, "600 K": 13, "900 K": 19}, "doping_at_that_power_factor_per_cm3": {"300 K": 2e+20, "600 K": 3e+20, "900 K": 5e+20}, "seebeck_coefficient_at_that_power_factor_microvolt_per_K": {"300 K": -172, "600 K": -169, "900 K": -175}, "gap_of_these_bands_eV": 1.13}, "structure": {"cell": {"a": 12.06, "b": 3.998, "c": 17.075}, "sites": [["La", "4c", 0.0352, 0.25, 0.1733], ["La", "4c", 0.3741, 0.25, 0.0971], ["Bi", "4c", 0.2996, 0.25, 0.8629], ["Cu", "4c", 0.4099, 0.25, 0.4972], ["S", "4c", 0.0102, 0.25, 0.7017], ["S", "4c", 0.0854, 0.25, 0.9262], ["S", "4c", 0.106, 0.25, 0.4687], ["S", "4c", 0.2624, 0.25, 0.2655], ["S", "4c", 0.3087, 0.25, 0.6095]], "relaxed_in": "r²SCAN", "starting_structure": "a calculated one from the Materials Project"}, "ground_state": {"method": "r²SCAN", "program": "dft", "energy_above_hull_meV_per_atom": 0, "magnetic_order": "none"}, "notes_on_the_results": {"notes": ["The undoped crystal's own electrons and holes change the coefficient by 10 μV/K or more up to 10¹⁸ per cm³ at 900 K, and the second set's often at heavier doping and lower temperature too. Those values hang on the gap, and on giving electrons and holes the same relaxation time. r²SCAN usually makes a gap too narrow. HSE06 gives these bands a gap of 1.56 eV.", "The bands have a gap of 1.13 eV, against a gap of 1.25 eV without spin–orbit coupling. r²SCAN puts empty f bands too low and filled ones too high, so these results would be unreliable if the narrow f bands of La lay near a band edge, which this calculation doesn't tell.", "The sums count the calculated bands' states within 1.2 eV of the band edges, with BoltzTraP2's limit on the Fermi function's argument (fd._FD_XMAX) set to 60. For the second set, our script finds the mean squared velocity at each energy in bins of 0.005 meV, on up to eight randomly shifted k-meshes.", "BoltzTraP2 interpolated the bands from 306 k-points that symmetry leaves distinct, and misses further points near the edges by about 1 meV. The crystal's lattice planes lie up to 17.1 Å apart, so each k-point near a band edge was put on a line of 16 across the zone, at right angles to those planes. As a check, the sums were repeated with lines of half as many, and with a Fourier series that is smoother from one line to the next, each time with other random shifts. That changes the given tables of Seebeck coefficients and conductivities by 5% or less, with a coefficient's size taken as at least 86 μV/K and at most 500. Any that it changes by over 5%, or doesn't give, is null, as is an axis's coefficient wherever its conductivity is. So is any mass or power factor that rests on one, or itself changes by over 10%, or whose best doping isn't settled.", "The undoped values hang on the gap, and the coefficient above all on the assumption that electrons and holes have the same relaxation time. At 600 K they hold only for a perfect crystal, since a real one's defects can outnumber so few carriers. At 300 K so few carriers cross the gap that they aren't given."]}, "run_times": {"this_property": ["r²SCAN+SOC single point with band energies, 3 runs (36 atoms, 12 k-points): from 90 s (bands at 18 k-points) to 4.8 min (bands at 58 k-points) on 16 vCPUs (Intel Xeon), summing to 10 min.", "r²SCAN+SOC single point with band energies, 2 runs (36 atoms, 12 k-points, bands at 114 k-points): 5.8 to 8.5 min each on 16 vCPUs (Intel Xeon).", "BoltzTraP2, band interpolation and Boltzmann transport, 3 runs (36 atoms, 27 bands): from 7 s (163 irreducible k-points) to 16 s (306 irreducible k-points) on 4 vCPUs (AMD EPYC), summing to 38 s.", "Together these used 6.6 vCPU-hours."]}}